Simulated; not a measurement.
{"formula": "Tl4USe4", "space_group": "C2/m", "property": "orbital make-up of the electronic states", "method": {"name": "r²SCAN+rVV10, with Löwdin's projections of the states", "program": "our DFT code", "known_error": "In our tests on 61 crystals, our DFT code and VASP agreed within 0.05 eV on a centre and 1 point on a share nine times in ten, but another choice of orbitals often changes a share by 10 to 60% of itself, and typically moves a centre by 0.1 eV, or by 0.3 for an early metal's d and 0.7 for a metal's p."}, "notes": ["Our DFT code projects the states on free atoms' orbitals, made orthogonal by Löwdin's method, and our own script averages over energy, so counts and shares are approximate.", "A shell's centre is the mean energy of the middle 80% of its filled states, over all its element's atoms, and its marks are the means around their 10% and 90% points. Its count includes its share of the bonds, so a formally empty shell has one too.", "Energies are from the valence-band top, and states are counted down to −12 eV, or −17 for Tl 6s, Tl 6p, U 6d and Se 4p. A shell may have gaps between its marks, so its centre is a mean and needn't be a level. Weight in a distant band can pull a mark far out, and the centre too.", "In reality the 5f states of U are much changed by spin–orbit coupling and by correlation, which are left out, so their figures are only a rough guide.", "The shares of the highest filled and the lowest empty state are means over any states that are degenerate with them. Those within 0.3 eV can differ, since a flatter band nearby can outweigh that state.", "The rest of the states lies in shells that aren't named, such as most elements' outer s, or in no orbital, as between the atoms. Most metals' empty p shells aren't projected on, so their neighbours' counts and shares take in part of that weight.", "The d shell of U is wide enough to take in part of the neighbours' states, so its weight in the filled states can be too high.", "These states are calculated without spin–orbit coupling, which would split Se 4p and Tl 6p, and could mix or swap the make-up of the band edges.", "The remaining notes are on the crystal's structure and ground state.", "A partly filled 5f shell has several states in r²SCAN, and a calculation can end in one that is up to 0.1 eV per atom above the lowest, with another gap and another ranking of the magnetic orders.", "The ground state's moments on uranium are the spins alone, without the orbital moments that spin–orbit coupling brings. The real moments on uranium, and their order, may be quite different, or they may vanish.", "r²SCAN puts the filled 5f levels of uranium too high and the empty ones too low, so the real gap may be much wider than r²SCAN's. The ground state leaves out spin–orbit coupling, which may narrow or close its gap.", "r²SCAN+rVV10 can choose the wrong magnetic order, or give one to a crystal that really has none."], "caution": "The crystal's structure or ground state is in some doubt; see the notes after the results.", "structure": {"cell": {"a": 14.103, "b": 4.273, "c": 10.572, "beta": 120.98}, "sites": [["Tl", "4i", 0.1875, 0, 0.76], ["Tl", "4i", 0.4211, 0, 0.5994], ["U", "2a", 0, 0, 0], ["Se", "4i", 0.1715, 0, 0.2955], ["Se", "4i", 0.3923, 0, 0.0603]], "relaxed_in": "r²SCAN+rVV10", "starting_structure": "a calculated one from the Alexandria database"}, "values": {"filled_shells": {"Tl 6s": {"electrons_per_atom": 1.8, "centre_eV": -5.08, "lower_mark_eV": -6.8, "upper_mark_eV": -1.5}, "Tl 6p": {"electrons_per_atom": 1.1, "centre_eV": null, "lower_mark_eV": null, "upper_mark_eV": -1.6}, "U 6d": {"electrons_per_atom": 2.3, "centre_eV": null, "lower_mark_eV": null, "upper_mark_eV": -1.7}, "U 5f": {"electrons_per_atom": 2.9, "centre_eV": -0.8, "lower_mark_eV": -2.2, "upper_mark_eV": -0.2}, "Se 4p": {"electrons_per_atom": 4.4, "centre_eV": -2.52, "lower_mark_eV": -5.0, "upper_mark_eV": -1.4}}, "shares_within_0.3_eV_of_the_valence_band_top_percent": {"U 5f": 82, "Se 4p": 11, "U 6d": 3, "Tl 6p": 2, "Tl 6s": 1, "the rest": 1}, "shares_within_0.3_eV_of_the_conduction_band_bottom_percent": {"U 5f": 76, "Se 4p": 11, "Tl 6p": 9, "Tl 6s": 1, "the rest": 2}, "shares_of_the_highest_filled_state_percent": {"U 5f": 82, "Se 4p": 17, "the rest": 1}, "shares_of_the_lowest_empty_state_percent": {"U 5f": 69, "Tl 6p": 17, "Se 4p": 10, "Tl 6s": 1, "the rest": 2}, "other_spins_edge_below_the_valence_band_top_eV": 0.62, "other_spins_edge_above_the_conduction_band_bottom_eV": 0.44, "top_and_bottom_have_opposite_spins": false}, "ground_state": {"method": "r²SCAN+rVV10", "program": "our DFT code", "energy_above_hull_meV_per_atom": 0, "magnetic_order": "ferromagnetic", "kind_of_order_is_decided_in_this_method": false}, "notes_on_the_results": {"notes": ["Part of Tl 6p lies far down, among the s bands, which pull its lower mark down to −12.5 eV, and can pull its centre too, which comes out at −4.19 eV, so neither is given as a value.", "Part of U 6d lies far down, among the s bands, which pull its lower mark down to −12.9 eV, and can pull its centre too, which comes out at −4.31 eV, so neither is given as a value.", "The remaining notes are on the crystal's structure and ground state.", "The magnetic order is undecided, since the lowest states are too close to rank with confidence."]}, "run_times": {"this_property": ["Our DFT code, r²SCAN+rVV10 single point with density of states (9 atoms, 8×8×8 k-mesh, 14×14×14 k-mesh for the density of states, spin-polarised): 6.2 min on 32 vCPUs (AMD EPYC)."]}}